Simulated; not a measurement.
{"film": "amorphous In–Zn oxide (In:Zn = 5:1)", "defect": "one added H", "series": "Added H atoms in amorphous In–Zn oxide (In:Zn = 5:1), from site to site", "method": "Plane-wave PAW DFT in our DFT code, at the one k-point (¼, ¼, ¼) and at the film's own fixed lattice. r²SCAN found the structures, with the middle of a smooth cutoff at 330 eV in the searches and then at 540 eV. HSE06, DD-PBE0 and HISS are single points at those structures, at 510 eV. DD-PBE0 has 1/ε∞ = 0.244 of exact exchange, by the film's calculated ε∞, and HISS is a double range-separated hybrid. An even number of electrons was relaxed without spin, and then tested for a lower magnetic state in r²SCAN, but in the hybrids only at saddles with a narrow gap. \"HSE06, relaxed\" is no single point, but has each structure converged again in HSE06. At each charge DFT relaxed starting structures about the site, and for a full shell that stayed there a learned potential proposed more. The lowest form at the site was taken, which needn't be the lowest in the cell. Where hops were searched, it then settled, step by step, into any lower minimum that it reaches with its electrons kept, either over less than 0.2 eV or, if that minimum is no hop away, by a way no higher than its lowest hop. Values are for the settled form unless they say otherwise. H was searched throughout one sphere, of radius 3.5 Å about an O, so its forms lie at different places. At +1 it's a hydroxyl. At −1 it was searched as H⁻ on metal, and separately as a hydroxyl beside two electrons that metals trap within 4.2 Å of the H, and a level takes the lower of those in each method unless it says otherwise. That second search mostly began by drawing two metals together as the O between them made way. It had no learned potential, hops or settling, so how fast its form arises is unknown, and charge 0 wasn't started from it. A hop moves an O or H by over 1.5 Å to another site, or changes what an H is bonded to. It keeps any trapped electrons at every minimum and saddle on its way, and in r²SCAN has a barrier back of at least 0.15 eV. Its barrier is r²SCAN's highest saddle over the start, with no zero-point energy or correction for images. Where it has several, those within 0.1 eV of that one were tested too, and some lower ones, as where its prefactor is large. Its rate adds the waiting time over any of them that lengthens the wait by a quarter or more in some method. An untested one may still be the slowest. A rate is along that one way, and counts no time in any minimum but the start. A hop's end may fall further. A single hop may be undone, so these aren't the activation energies of diffusion. Climbing-image nudged elastic bands (NEBs) ran towards the likeliest neighbouring minima. A saddle was sought at each hump, and any that converged was relaxed down both sides, until saddles, or NEBs with no hump, joined the two ends, or a few rounds had run. The lowest hops found are given, with each sort of end in turn. Rates are from harmonic transition-state theory with quantum modes and no thermal expansion, times Skodje and Truhlar's tunnelling factor for a parabolic barrier. A prefactor is one saddle's rate divided by exp(−barrier/kT), so it includes the zero-point energy, which the barrier leaves out. Every method's rate has r²SCAN's prefactor, in which any other mode within 15 cm⁻¹ of zero counts as 15. The modes are the whole cell's, at the lower cutoff. Structures and charges are r²SCAN's. In, Ga and Zn count as bonded to O within 2.65, 2.35 and 2.5 Å, and to H within 2.45, 2.2 and 2.25. A bond to O is broken or made if it passes that by 0.15 Å on both sides. Coordinates are in Å from the O, the vacant site, the H or the middle of two H.", "film's_making": "The film is modelled by 7 cubic, periodic and stoichiometric cells of 174 atoms, with no surface and no hydrogen of their own. A learned potential cooled each from a melt, at 30 K/ps from 1,900 to 700 K, at no pressure. Most compositions were cooled more slowly, but those like this one then tend to crystallise. 1 more of this film's cells was dropped for beginning to crystallise. r²SCAN relaxed the cells to zero pressure, though a cube keeps a shear stress of about 1 GPa, and aged them: it put a vacancy (neutral, and +2) or a proton at each O, or a hydride beside each metal atom, relaxed, undid that and relaxed again, and kept any form that was over 0.04 eV lower with no O–O or metal–metal bond. A wider search can still find lower ones. A sputtered or ALD film isn't made so, and its structure may differ.", "known_errors": "At 34 sites r²SCAN's search was repeated with twice the effort and another seed. Of their 50 lowest barriers, 37 stayed within 0.05 eV. The rest moved by a median of 24%, and three several-fold, mostly as the defect began in another form. At the full cutoff and with opposite finite differences, 12 hops' r²SCAN prefactors moved by 0.08 of a decade (root mean square; 20%), but the harmonic approximation itself wasn't tested. Converged again in cells eight times as large, in r²SCAN at the lower cutoff, 61 barriers moved by 0.10 eV (root mean square; 12% of their mean), and most where the defect rearranges the film widely. Nine more had saddles whose filled level lay over r²SCAN's conduction edge or within 0.3 eV of it, and at least four of those ionised. Even with their electrons kept at the defect, the nine fell by 25% on average (17% in HSE06 at those structures), and two by over 75%. At the same structures, 31 r²SCAN barriers differed in VASP by 0.05 eV (root mean square; 6%). Against the RPA at the same structures, 36 barriers of defects with H were on average 12% lower in r²SCAN, and 7 to 8% in HSE06 and DD-PBE0, while HISS's scattered by 12%. For 24 of bare vacancies, the root mean square difference was 5% in HSE06 and DD-PBE0, 10% in r²SCAN and 14% in HISS. ", "lab_check": "We found no measurement of single hops in a film, or of H⁻'s, so only H⁺'s long-range diffusion was tested. For H⁺ in crystalline In₂O₃, HSE06's diffusivity at 450 °C was 6 times the measured one, within our bar of 30 times, but its activation energy was 44% (0.21 eV) too high, which misses our bar of 25%. In amorphous InGaZnO₄, HSE06's diffusivity (a geometric mean of eight cells) was off from four measured ones by a factor of 12 (from the logarithms' root mean square), within the bar of 30, being about 12 times too low at 100 °C and 19 times too high at 400. Its activation energy was 54% (0.44 eV) over the slope through those four, which misses the bar of 25%, and the other methods' were 46 to 68% over. The search was widened after the first comparison, in which HSE06 had a factor of 14 and 61%. The four are from one study, by way of a later paper's figure, of films rich in H whose ratio we took to be 1:1:1, and don't lie on one line: deuterium's slope up to 200 °C is 0.89 eV, and H's from 300 °C is 1.29. In crystalline ZnO, where we set no bar as measured slopes disagree, HSE06's diffusivity at 300 °C was about 85 times two measured ones, which traps may lower. Models of films' anneals and transistors' drift that were built on like calculations have missed their tests against measurements.", "cell": {"atoms": "In60 Zn12 O102", "side_Å": 13.24, "film's_density_g/cm³": 6.63}, "site": "cell 6, site 100, an O that was chosen at random, apart from its cell's others", "charges": [{"charge": "+1", "start": {"hydrogen_is": "a hydroxyl", "hydrogen": [{"nearest_O_Å": 1.009, "next_O_Å": 1.62, "between_those_O_Å": 2.62, "nearest_O's_metals": "Zn at 1.96 Å (4 O), In at 2.21 Å (6 O), In at 2.39 Å (6 O)", "Bader_charge_e": 0.62}]}, "search": "31 relaxations at neighbouring places, 28 NEBs and 24 saddles", "hops": [{"hop": "the proton moves to another O", "saddles_on_the_way": 2, "H_moves_Å": [2.41], "film's_change": {"furthest_move": "O by 0.57 Å", "move_over_0.5_Å": "1 O", "bonds_made": "1 In–O and 1 Zn–O"}, "saddle": {"its_unstable_mode_moves_most": "H", "hydrogen": [{"nearest_O_Å": 1.2, "next_O_Å": 1.26, "between_those_O_Å": 2.43, "nearest_O's_metals": "Zn at 1.98 Å (4 O), In at 2.11 Å (5 O), In at 2.30 Å (6 O)", "Bader_charge_e": 0.62}], "atoms_within_3.5_Å_of_the_moving_H_xyz": "H 0.00 0.00 0.00; O -0.76 0.83 0.41; O 0.67 -1.05 -0.15; In -0.51 -0.04 2.31; O 0.74 1.42 -1.78; Zn 0.06 2.63 0.43; In -1.47 1.47 -1.68; In -0.58 -2.17 -1.46; O -1.94 -0.59 -1.89; In 2.74 -0.99 -0.38; O 1.08 1.46 2.65; O -0.88 -3.15 0.76; O -2.31 -1.06 2.20; Zn 0.79 0.34 -3.31", "imaginary_wavenumber_cm⁻¹": 892}, "end": {"hydrogen_is": "a hydroxyl", "hydrogen": [{"nearest_O_Å": 1.018, "next_O_Å": 1.54, "between_those_O_Å": 2.54, "nearest_O's_metals": "Zn at 2.07 Å (5 O), In at 2.14 Å (6 O), In at 2.37 Å (6 O)", "Bader_charge_e": 0.62}]}, "end_over_the_start_eV": {"r²SCAN": 0.54, "HSE06": 0.53, "DD-PBE0": 0.53, "HISS": 0.57, "HSE06, relaxed": 0.53}, "barrier_eV": {"r²SCAN": 0.87, "HSE06": 0.84, "DD-PBE0": 0.85, "HISS": 0.87, "HSE06, relaxed": 0.84}, "barrier's_range_across_methods": {"eV": 0.03, "percent_of_their_mean": 4}, "repeats": [{"method": "Exact exchange with RPA correlation in our DFT code, on r²SCAN's orbitals, with a screening cutoff of 200 eV and at the same k-point and structures. The program warns of so coarse a mesh, but in one InGaZnO₄ cell a 2×2×2 one moved a level and two barriers by under 0.01 eV (about 1% of a barrier).", "barrier_eV": 0.91}], "zero-point_change_eV": -0.11, "rates": {"100 °C": {"prefactor_THz": 220.0, "log10_of_the_rate_per_second": {"r²SCAN": 2.6, "HSE06": 3.0, "DD-PBE0": 2.9, "HISS": 2.6, "HSE06, relaxed": 3.0}, "range_in_decades": 0.4, "H's_rate_over_D's": 3.3}, "250 °C": {"prefactor_THz": 89.0, "log10_of_the_rate_per_second": {"r²SCAN": 5.6, "HSE06": 5.9, "DD-PBE0": 5.8, "HISS": 5.6, "HSE06, relaxed": 5.8}, "range_in_decades": 0.3, "H's_rate_over_D's": 2.4}, "400 °C": {"prefactor_THz": 56.0, "log10_of_the_rate_per_second": {"r²SCAN": 7.2, "HSE06": 7.5, "DD-PBE0": 7.4, "HISS": 7.2, "HSE06, relaxed": 7.4}, "range_in_decades": 0.2, "H's_rate_over_D's": 2.0}}}, {"hop": "the proton moves to another O", "saddles_on_the_way": 2, "at_the_highest": "H turns on its O", "H_moves_Å": [3.07], "film's_change": {"furthest_move": "O by 0.46 Å"}, "saddle": {"its_unstable_mode_moves_most": "H", "hydrogen": [{"nearest_O_Å": 0.962, "next_O_Å": 2.5, "between_those_O_Å": 2.89, "nearest_O's_metals": "Zn at 1.92 Å (4 O), In at 2.13 Å (6 O)", "Bader_charge_e": 0.51}], "atoms_within_3.5_Å_of_the_moving_H_xyz": "H 0.00 0.00 0.00; O 0.68 -0.52 -0.43; Zn -0.53 1.03 1.92; In -2.39 -0.18 -0.17; In 2.16 1.01 -0.41; Zn 0.12 -1.27 -2.10; O 1.27 1.54 1.52; O -1.95 1.73 0.58; O -1.82 -0.49 1.90; O 0.61 2.49 -0.95; O -1.65 -0.31 -2.24; O 0.22 -2.83 1.45; O 3.07 -0.66 1.09; O -2.53 -2.25 -0.44", "imaginary_wavenumber_cm⁻¹": 377}, "end": {"hydrogen_is": "a hydroxyl", "hydrogen": [{"nearest_O_Å": 1.005, "next_O_Å": 1.66, "between_those_O_Å": 2.62, "nearest_O's_metals": "In at 2.11 Å (5 O), In at 2.39 Å (6 O), In at 2.44 Å (6 O)", "Bader_charge_e": 0.61}]}, "end_over_the_start_eV": {"r²SCAN": 0.46, "HSE06": 0.46, "DD-PBE0": 0.46, "HISS": 0.48, "HSE06, relaxed": 0.47}, "barrier_eV": {"r²SCAN": 0.95, "HSE06": 1.01, "DD-PBE0": 1.01, "HISS": 1.09, "HSE06, relaxed": 1.03}, "barrier's_range_across_methods": {"eV": 0.14, "percent_of_their_mean": 13}, "zero-point_change_eV": -0.04, "rates": {"100 °C": {"prefactor_THz": 31.0, "log10_of_the_rate_per_second": {"r²SCAN": 0.6, "HSE06": -0.2, "DD-PBE0": -0.1, "HISS": -1.2, "HSE06, relaxed": -0.4}, "range_in_decades": 1.8, "H's_rate_over_D's": 1.3}, "250 °C": {"prefactor_THz": 31.0, "log10_of_the_rate_per_second": {"r²SCAN": 4.3, "HSE06": 3.7, "DD-PBE0": 3.8, "HISS": 3.0, "HSE06, relaxed": 3.6}, "range_in_decades": 1.3, "H's_rate_over_D's": 1.2}, "400 °C": {"prefactor_THz": 33.0, "log10_of_the_rate_per_second": {"r²SCAN": 6.4, "HSE06": 5.9, "DD-PBE0": 6.0, "HISS": 5.4, "HSE06, relaxed": 5.8}, "range_in_decades": 1.0, "H's_rate_over_D's": 1.2}}}, {"hop": "the proton moves to another O", "saddles_on_the_way": 2, "at_the_highest": "H turns on its O", "H_moves_Å": [2.93], "film's_change": {"furthest_move": "In by 0.37 Å"}, "saddle": {"its_unstable_mode_moves_most": "H", "hydrogen": [{"nearest_O_Å": 0.959, "next_O_Å": 2.37, "between_those_O_Å": 2.77, "nearest_O's_metals": "In at 2.09 Å (5 O), In at 2.13 Å (6 O)", "Bader_charge_e": 0.52}], "atoms_within_3.5_Å_of_the_moving_H_xyz": "H 0.00 0.00 0.00; O 0.40 -0.13 -0.86; O -1.51 -1.82 0.21; In -1.22 -1.06 -1.91; In -1.15 1.07 2.02; In 2.47 0.10 -0.72; O 2.35 -0.78 1.18; O -1.87 2.11 0.31; In 0.79 -1.95 1.94; O 0.05 -0.22 3.12; O 0.11 2.52 -1.99; O 0.48 2.56 2.24; O -2.55 0.55 -2.28", "imaginary_wavenumber_cm⁻¹": 446}, "end": {"hydrogen_is": "a hydroxyl", "hydrogen": [{"nearest_O_Å": 0.992, "next_O_Å": 1.71, "between_those_O_Å": 2.54, "nearest_O's_metals": "In at 2.15 Å (5 O), In at 2.34 Å (6 O), In at 2.51 Å (6 O)", "Bader_charge_e": 0.58}]}, "end_over_the_start_eV": {"r²SCAN": 0.72, "HSE06": 0.67, "DD-PBE0": 0.68, "HISS": 0.65, "HSE06, relaxed": 0.68}, "barrier_eV": {"r²SCAN": 1.01, "HSE06": 0.98, "DD-PBE0": 0.99, "HISS": 0.98, "HSE06, relaxed": 0.98}, "barrier's_range_across_methods": {"eV": 0.03, "percent_of_their_mean": 3}, "zero-point_change_eV": -0.02, "rates": {"100 °C": {"prefactor_THz": 12.0, "log10_of_the_rate_per_second": {"r²SCAN": -0.5, "HSE06": -0.2, "DD-PBE0": -0.3, "HISS": -0.2, "HSE06, relaxed": -0.2}, "range_in_decades": 0.4, "H's_rate_over_D's": 1.3}, "250 °C": {"prefactor_THz": 12.0, "log10_of_the_rate_per_second": {"r²SCAN": 3.4, "HSE06": 3.6, "DD-PBE0": 3.5, "HISS": 3.7, "HSE06, relaxed": 3.7}, "range_in_decades": 0.3, "H's_rate_over_D's": 1.2}, "400 °C": {"prefactor_THz": 14.0, "log10_of_the_rate_per_second": {"r²SCAN": 5.6, "HSE06": 5.8, "DD-PBE0": 5.7, "HISS": 5.8, "HSE06, relaxed": 5.8}, "range_in_decades": 0.2, "H's_rate_over_D's": 1.2}}}], "notes": ["It also shifts to and from a neighbouring place, over less than 0.2 eV and with too low a barrier back to count as a hop."]}, {"charge": "−1", "start": {"hydrogen_is": "H on metal", "hydrogen": [{"nearest_O_Å": 2.465, "its_metals": "In at 1.78 Å (5 O), In at 2.27 Å (5 O)", "Bader_charge_e": -0.43}]}, "search": "41 relaxations at neighbouring places, 12 NEBs and 18 saddles", "ionising": "It can give electrons to the conduction band, as it becomes a hydroxyl. In r²SCAN the lowest such way found has its top 0.63 eV over the start. That is only an upper bound, and has no rate, since the band lies well over its true edge at this k-point. That way is lower than any hop that was found at this charge, so in r²SCAN it would probably ionise first.", "hops": [{"hop": "H moves among the metals", "saddles_on_the_way": 2, "H_moves_Å": [3.33], "film's_change": {"furthest_move": "O by 1.08 Å", "move_over_0.5_Å": "2 O and 1 Zn", "bonds_broken": "1 In–O and 1 Zn–O", "bonds_made": "3 In–O and 1 Zn–O"}, "saddle": {"its_unstable_mode_moves_most": "H", "hydrogen": [{"nearest_O_Å": 2.297, "its_metals": "In at 1.97 Å (5 O), In at 2.21 Å (5 O)", "Bader_charge_e": -0.43}], "atoms_within_3.5_Å_of_the_moving_H_xyz": "H 0.00 0.00 0.00; In 0.17 1.90 -0.50; In 1.34 -0.19 1.74; O 0.16 1.63 1.61; O -0.41 0.59 -2.29; O 0.88 -2.03 -1.21; Zn -0.14 -2.53 0.44; O -2.03 -1.73 -0.02; O -0.19 -1.60 2.14; In -2.33 -0.05 -1.37; O 2.19 1.27 -1.11; In 1.55 -0.25 -2.66; O 3.14 -0.67 0.75", "imaginary_wavenumber_cm⁻¹": 328}, "end": {"hydrogen_is": "H on metal", "hydrogen": [{"nearest_O_Å": 2.149, "its_metals": "In at 1.74 Å (6 O), Zn at 2.20 Å (4 O)", "Bader_charge_e": -0.36}]}, "end_over_the_start_eV": {"r²SCAN": 0.25, "HSE06": 0.44, "DD-PBE0": 0.43, "HISS": 0.7, "HSE06, relaxed": 0.41}, "barrier_eV": {"r²SCAN": 0.69, "HSE06": 0.76, "DD-PBE0": 0.76, "HISS": 0.93, "HSE06, relaxed": 0.76}, "barrier's_range_across_methods": {"eV": 0.24, "percent_of_their_mean": 31}, "repeats": [{"method": "Exact exchange with RPA correlation in our DFT code, on r²SCAN's orbitals, with a screening cutoff of 200 eV and at the same k-point and structures. The program warns of so coarse a mesh, but in one InGaZnO₄ cell a 2×2×2 one moved a level and two barriers by under 0.01 eV (about 1% of a barrier).", "barrier_eV": 0.79}], "zero-point_change_eV": -0.06, "rates": {"100 °C": {"prefactor_THz": 28.0, "log10_of_the_rate_per_second": {"HSE06": 3.1, "DD-PBE0": 3.1, "HISS": 0.9, "HSE06, relaxed": 3.2}, "range_in_decades": 2.3, "H's_rate_over_D's": 1.7}, "250 °C": {"prefactor_THz": 20.0, "log10_of_the_rate_per_second": {"HSE06": 5.9, "DD-PBE0": 5.9, "HISS": 4.3, "HSE06, relaxed": 6.0}, "range_in_decades": 1.6, "H's_rate_over_D's": 1.5}, "400 °C": {"prefactor_THz": 17.0, "log10_of_the_rate_per_second": {"HSE06": 7.5, "DD-PBE0": 7.5, "HISS": 6.3, "HSE06, relaxed": 7.5}, "range_in_decades": 1.3, "H's_rate_over_D's": 1.4}}, "notes": ["At the saddle, in r²SCAN, the highest filled level lies over the conduction edge or within 0.3 eV of it, so in a larger cell the band may take its electrons.", "At the end, in r²SCAN, the highest filled level lies over the conduction edge or within 0.3 eV of it, so in a larger cell the band may take its electrons."]}, {"hop": "H moves among the metals", "saddles_on_the_way": 2, "H_moves_Å": [3.59], "film's_change": {"furthest_move": "O by 1.16 Å", "move_over_0.5_Å": "2 O and 1 Zn", "bonds_broken": "1 Zn–O", "bonds_made": "1 In–O and 1 Zn–O"}, "saddle": {"its_unstable_mode_moves_most": "H", "hydrogen": [{"nearest_O_Å": 1.957, "its_metals": "In at 1.73 Å (5 O), In at 2.25 Å (4 O)", "Bader_charge_e": -0.3}], "atoms_within_3.5_Å_of_the_moving_H_xyz": "H 0.00 0.00 0.00; In -1.62 0.29 0.53; O 1.22 1.44 -0.53; In 0.37 -2.04 -0.88; O 1.80 -1.56 0.60; O -1.66 -1.76 -0.94; O -1.24 -1.50 1.84; In 2.58 0.08 -1.15; O -1.81 2.24 -0.60; O 1.53 -1.21 -2.39; Zn 0.71 -2.16 2.18; In 1.24 2.63 1.27; In 0.12 2.73 -1.77; O -0.88 1.34 -2.98", "imaginary_wavenumber_cm⁻¹": 74}, "end": {"hydrogen_is": "H on metal", "hydrogen": [{"nearest_O_Å": 2.355, "its_metals": "In at 1.80 Å (5 O), Zn at 2.07 Å (4 O), In at 2.18 Å (5 O)", "Bader_charge_e": -0.42}]}, "end_over_the_start_eV": {"r²SCAN": 0.23, "HSE06": 0.33, "DD-PBE0": 0.33, "HISS": 0.46}, "barrier_eV": {"r²SCAN": 0.81, "HSE06": 0.8, "DD-PBE0": 0.8, "HISS": 0.82, "HSE06, relaxed": 0.8}, "barrier's_range_across_methods": {"eV": 0.02, "percent_of_their_mean": 3}, "zero-point_change_eV": -0.01, "rates": {"100 °C": {"prefactor_THz": 4.0, "log10_of_the_rate_per_second": {"HSE06": 1.8, "DD-PBE0": 1.7, "HISS": 1.5, "HSE06, relaxed": 1.7}, "range_in_decades": 0.3, "H's_rate_over_D's": 1.1}, "250 °C": {"prefactor_THz": 4.0, "log10_of_the_rate_per_second": {"HSE06": 4.9, "DD-PBE0": 4.8, "HISS": 4.7, "HSE06, relaxed": 4.8}, "range_in_decades": 0.2, "H's_rate_over_D's": 1.1}, "400 °C": {"prefactor_THz": 4.0, "log10_of_the_rate_per_second": {"HSE06": 6.6, "DD-PBE0": 6.6, "HISS": 6.4, "HSE06, relaxed": 6.6}, "range_in_decades": 0.2, "H's_rate_over_D's": 1.1}}, "notes": ["At the saddle, in r²SCAN, the highest filled level lies over the conduction edge or within 0.3 eV of it, so in a larger cell the band may take its electrons.", "At the end, relaxing in HSE06 led to another structure, with a move of 1.6 Å, so that has no value."]}]}], "note_on_the_runs": "A run of rough relaxations has up to four, with the time of all and the steps of the longest.", "run_times": ["rough r²SCAN relaxations of a search, in our DFT code (175 atoms): 388 s on 8 vCPUs (Intel Xeon).", "rough r²SCAN relaxations of a search, in our DFT code, 19 runs (175 atoms): 159 to 1,418 s each on 4 vCPUs (AMD EPYC, Intel Xeon).", "rough r²SCAN bands, with their saddles and descents, in our DFT code, 39 runs (175 atoms): 117 to 6,304 s each on 8 vCPUs (AMD EPYC, Intel Xeon).", "r²SCAN saddle search and single point, in our DFT code, 6 runs (175 atoms): 907 to 1,576 s each on 8 vCPUs (Intel Xeon).", "single points in HSE06, DD-PBE0, HISS, with the search for lower states, in our DFT code, 10 runs (175 atoms): 42 to 104 s each on one H100.", "HSE06 saddle search and single point, in our DFT code, 5 runs (175 atoms): 32 to 36 s each on one H100.", "r²SCAN relaxation and single point, in our DFT code, 5 runs (175 atoms): 821 to 1,058 s each on 8 vCPUs (Intel Xeon).", "HSE06 relaxation and single point, in our DFT code, 5 runs (175 atoms): 23 to 44 s each on one H100.", "the whole cell's rough r²SCAN force constants, by finite differences, in our DFT code, 7 runs (175 atoms): 218 to 243 s each on one H100.", "single point with r²SCAN, then the RPA, in our DFT code, 4 runs (175 atoms): 323 to 337 s each on one H100.", "rough r²SCAN bands, with their saddles and descents, in our DFT code (175 atoms): 1,410 s on 4 vCPUs (AMD EPYC)."]}